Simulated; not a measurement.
{"material": "amorphous Ti₀.₈Y₀.₂O₁.₉ on monolayer WSe₂", "family": "amorphous insulators on monolayer channels", "design": {"channel": "WSe2", "host": "Ti", "guest": "Y", "share": 0.2, "nitrogen": 0}, "what": "one periodic stack of amorphous Ti₀.₈Y₀.₂O₁.₉ and monolayer WSe₂, with two interfaces", "formula": "Ti32W12Y8H8O80Se24", "method": "A stack is periodic, with one perfect trigonal prismatic sheet of 12 formula units between the two faces of a film of the insulator. The film was melted and quenched alone by the learned potential PET-MAD, with every mass set to 25 u, and four hydrogens on each face, which extra anions balance (two H₂O in an oxide). Restraints kept it within 21 Å, the anions apart, and each hydrogen on an anion near its face. That potential, with D3's dispersion, laid the sheet on the film and set the stack's height. Then r²SCAN+rVV10 relaxed its atoms for up to about eight steps at Γ, and r²SCAN at one other k-point lined up the sheet and the film's middle by the potentials at their atoms. The insulator's edges are medians over 6 cells of the glass alone, which PET-MAD quenched and r²SCAN relaxed. They are from PBE0 with 1/ε∞ of exact exchange, in one snapshot of PET-MAD's zero-point and 300 K vibrations. The sheet is cut from the 2H crystal, as r²SCAN+rVV10 relaxes that. Its edges are the free sheet's in HSE06, each moved as spin–orbit coupling moves r²SCAN's. The code is our DFT code, but for the crystal, the spin–orbit shifts and the glass's ε∞, which are VASP's.", "check_against_measurements": {"summary": "This method failed its check, against 20 barriers for holes by photoemission on MoS₂ and WS₂ of one or more layers. A change of insulator was 1.31 eV off (root mean square), where 0.5 was allowed and predicting no change gives 1.28. The values were 1.0 eV off, and the worst, one each of TiO₂ and ZnO, 2.5 eV. Three changes of channel on silica were 0.95 eV off, against 0.57. Six conduction edges by internal photoemission were from 0.4 eV too low to 1.4 eV too high. These figures are from before hydrogen was tethered to the anions in the melt. The channel's gap, which the barrier for electrons subtracts, is unchecked, as are the density, the permittivity and the bonds.", "properties": {}}, "caveats": ["The barriers rest on the dipoles of the film's faces, which the potential and the assumed amount of hydrogen set, and the standard errors leave that out. The potential feels no long-range field, and nothing keeps a film unpolarised. So a stack's barriers are for the film's middle, between faces whose own can differ by 2 eV. An insulator that is grown on a sheet may meet it quite differently, and its screening of the sheet's gap isn't included.", "A stack has a gap if r²SCAN gives it over 0.3 eV at its one k-point. The others are averaged in, and the mean is unsound if they are the majority.", "By our own rule, a cell is partly crystallised if its cations' strongest Bragg peak is over half a perfect crystal's. Glassy ones have 0.15 to 0.4 of it, and some lie between.", "The hybrid's gaps of these glasses can miss those of real films by about 2 eV either way. Silica's is 9.9 eV against a measured 8.9 (Afanas'ev and Stesmans, 2000).", "The quick quench leaves defects in some films, such as molecules of water, or silicon with under four anions."], "this_stack": {"electron_barrier_ev": 0.582, "hole_barrier_ev": 2.578, "r2scan_gap_at_one_k_point_ev": 1.913}, "mean_of_all_stacks": {"electron_barrier_ev": 0.251, "hole_barrier_ev": 2.912, "percent_with_a_gap": 100.0}, "partly_crystallised": false, "strongest_bragg_peak_of_the_cations": 0.294, "closest_pair_across_without_hydrogen": {"atoms": "Se–Ti", "angstrom": 2.84}, "hydrogens_on_no_anion": 0, "oxygens_with_two_or_more_hydrogens": 0, "quench_ps": 14.7, "structure_from_learned_potential": {"lattice_angstrom": [[11.424, 0.0, 0.0], [-5.712, 9.894, 0.0], [0.0, 0.0, 23.163]], "sites_fractional": [["W", 0.1472, 0.6404, 0.0623], ["Se", 0.8149, 0.3066, 0.9898], ["Se", 0.815, 0.3066, 0.133], ["W", 0.3111, 0.9701, 0.0612], ["Se", 0.9815, 0.6395, 0.9897], ["Se", 0.9804, 0.6402, 0.1337], ["W", 0.1464, 0.1393, 0.0612], ["Se", 0.814, 0.8061, 0.9893], ["Se", 0.8148, 0.8064, 0.1337], ["W", 0.315, 0.473, 0.0623], ["Se", 0.9801, 0.1392, 0.9895], ["Se", 0.9811, 0.1389, 0.134], ["W", 0.4811, 0.8062, 0.062], ["Se", 0.1466, 0.4714, 0.9923], ["Se", 0.1471, 0.4727, 0.1338], ["W", 0.4803, 0.3078, 0.0616], ["Se", 0.1467, 0.9725, 0.9891], ["Se", 0.1462, 0.9729, 0.1328], ["W", 0.648, 0.6398, 0.0619], ["Se", 0.3141, 0.3069, 0.9896], ["Se", 0.3127, 0.3059, 0.133], ["W", 0.8149, 0.9727, 0.0617], ["Se", 0.4811, 0.6397, 0.9902], ["Se", 0.4813, 0.6397, 0.134], ["W", 0.6499, 0.1392, 0.0614], ["Se", 0.3142, 0.8052, 0.99], ["Se", 0.3136, 0.806, 0.1337], ["W", 0.8143, 0.4735, 0.0618], ["Se", 0.4808, 0.1392, 0.9903], ["Se", 0.4796, 0.1371, 0.1307], ["W", 0.9804, 0.8062, 0.0612], ["Se", 0.6478, 0.4733, 0.99], ["Se", 0.6468, 0.4722, 0.1338], ["W", 0.9797, 0.3042, 0.0621], ["Se", 0.6478, 0.972, 0.9898], ["Se", 0.6489, 0.9732, 0.1335], ["O", 0.9163, 0.0744, 0.7082], ["Ti", 0.145, 0.0681, 0.5799], ["O", 0.2459, 0.8594, 0.3693], ["Y", 0.4571, 0.8706, 0.3597], ["Ti", 0.1221, 0.55, 0.8109], ["Ti", 0.7659, 0.5409, 0.6128], ["O", 0.7399, 0.6941, 0.5578], ["Ti", 0.2795, 0.4346, 0.5171], ["Ti", 0.932, 0.7876, 0.3963], ["O", 0.3397, 0.449, 0.301], ["O", 0.0731, 0.1713, 0.7925], ["O", 0.9854, 0.8413, 0.8405], ["O", 0.4561, 0.1266, 0.3282], ["O", 0.0308, 0.7664, 0.4595], ["O", 0.0862, 0.414, 0.3652], ["O", 0.358, 0.3226, 0.5003], ["O", 0.8872, 0.5931, 0.5374], ["Y", 0.9116, 0.9612, 0.7907], ["O", 0.3325, 0.0972, 0.4175], ["O", 0.8671, 0.2125, 0.6149], ["O", 0.9318, 0.4751, 0.2876], ["O", 0.0067, 0.8757, 0.5829], ["O", 0.9102, 0.0114, 0.2926], ["Y", 0.6365, 0.04, 0.5007], ["Ti", 0.2515, 0.0114, 0.3401], ["O", 0.0788, 0.3547, 0.6807], ["O", 0.7984, 0.0916, 0.7983], ["O", 0.2134, 0.5779, 0.7474], ["O", 0.2817, 0.6599, 0.341], ["Ti", 0.4804, 0.1321, 0.2518], ["Ti", 0.5322, 0.2126, 0.408], ["O", 0.537, 0.2078, 0.6513], ["O", 0.4703, 0.5695, 0.5217], ["O", 0.7586, 0.8451, 0.6459], ["O", 0.6664, 0.1918, 0.5692], ["Ti", 0.0505, 0.3131, 0.5988], ["Ti", 0.6416, 0.6972, 0.6968], ["O", 0.6923, 0.8363, 0.7579], ["O", 0.4056, 0.8429, 0.454], ["Ti", 0.2748, 0.5015, 0.3615], ["O", 0.4241, 0.2552, 0.2401], ["Y", 0.0651, 0.5928, 0.3609], ["Ti", 0.8564, 0.0706, 0.3534], ["Ti", 0.5087, 0.2014, 0.5628], ["O", 0.2231, 0.8218, 0.8102], ["O", 0.6894, 0.9207, 0.379], ["O", 0.2653, 0.9797, 0.2575], ["O", 0.7372, 0.9692, 0.5664], ["Ti", 0.6865, 0.5188, 0.3699], ["O", 0.7546, 0.7234, 0.3579], ["O", 0.6998, 0.5832, 0.6771], ["Y", 0.0224, 0.5296, 0.6813], ["O", 0.7047, 0.3553, 0.3673], ["O", 0.5989, 0.4207, 0.5718], ["O", 0.4916, 0.9553, 0.2646], ["O", 0.9824, 0.5872, 0.7865], ["O", 0.3747, 0.9109, 0.6577], ["O", 0.2548, 0.5866, 0.505], ["O", 0.8185, 0.1889, 0.3221], ["O", 0.9406, 0.8237, 0.7318], ["O", 0.2414, 0.6329, 0.6407], ["O", 0.1855, 0.7605, 0.5491], ["O", 0.0171, 0.5001, 0.4539], ["O", 0.2631, 0.4103, 0.4288], ["O", 0.4884, 0.9212, 0.7713], ["Ti", 0.9076, 0.7658, 0.5216], ["O", 0.356, 0.0729, 0.7426], ["O", 0.0266, 0.3688, 0.8105], ["O", 0.5682, 0.079, 0.4136], ["O", 0.1659, 0.0213, 0.6602], ["O", 0.6491, 0.5675, 0.4425], ["O", 0.2461, 0.3995, 0.5945], ["O", 0.66, 0.246, 0.2439], ["O", 0.6282, 0.814, 0.4884], ["O", 0.4927, 0.3626, 0.3784], ["Ti", 0.4034, 0.3327, 0.3067], ["O", 0.836, 0.2893, 0.7192], ["O", 0.6143, 0.4999, 0.2935], ["Ti", 0.6605, 0.9793, 0.7508], ["Ti", 0.4286, 0.7109, 0.4842], ["Y", 0.2558, 0.9151, 0.4728], ["O", 0.5608, 0.2863, 0.4818], ["Ti", 0.9501, 0.2411, 0.7516], ["Ti", 0.6634, 0.7617, 0.4164], ["Ti", 0.0368, 0.7673, 0.7874], ["O", 0.3345, 0.1738, 0.5919], ["O", 0.828, 0.2107, 0.4588], ["Ti", 0.3224, 0.7832, 0.6021], ["Ti", 0.0342, 0.8368, 0.6664], ["O", 0.2363, 0.6204, 0.8735], ["Y", 0.3133, 0.4911, 0.6838], ["O", 0.4312, 0.035, 0.5312], ["O", 0.1538, 0.0412, 0.5034], ["O", 0.6742, 0.0401, 0.6756], ["O", 0.0263, 0.4659, 0.5804], ["O", 0.5184, 0.6637, 0.6398], ["Ti", 0.0467, 0.5827, 0.5241], ["Ti", 0.6384, 0.7819, 0.5768], ["O", 0.248, 0.1838, 0.3338], ["Ti", 0.7102, 0.2227, 0.6499], ["Ti", 0.5389, 0.4493, 0.5028], ["Ti", 0.8423, 0.0408, 0.6351], ["Ti", 0.3551, 0.1731, 0.6764], ["Ti", 0.3392, 0.9131, 0.7354], ["O", 0.0821, 0.3049, 0.5105], ["O", 0.9983, 0.1564, 0.4041], ["Ti", 0.9958, 0.314, 0.4425], ["O", 0.4888, 0.5878, 0.7482], ["O", 0.9512, 0.661, 0.6417], ["O", 0.8838, 0.6131, 0.3731], ["O", 0.0262, 0.1283, 0.5981], ["O", 0.4722, 0.8023, 0.5614], ["Ti", 0.7857, 0.3239, 0.3025], ["Y", 0.2028, 0.1902, 0.4306], ["O", 0.0635, 0.9348, 0.36], ["O", 0.1433, 0.7953, 0.7121], ["O", 0.4754, 0.673, 0.4047], ["O", 0.8522, 0.8332, 0.4565], ["O", 0.3469, 0.3127, 0.6957], ["O", 0.798, 0.4133, 0.6396], ["H", 0.6427, 0.5803, 0.2709], ["H", 0.2557, 0.8924, 0.2497], ["H", 0.5484, 0.9417, 0.2378], ["H", 0.9773, 0.985, 0.3], ["H", 0.1237, 0.2293, 0.824], ["H", 0.262, 0.8445, 0.8482], ["H", 0.481, 0.6341, 0.7814], ["H", 0.2205, 0.565, 0.9074]]}, "structure_after_r2scan": {"lattice_angstrom": [[11.424, 0.0, 0.0], [-5.712, 9.894, 0.0], [0.0, 0.0, 23.163]], "sites_fractional": [["W", 0.1293, 0.6154, 0.0566], ["Se", 0.7957, 0.2813, 0.9838], ["Se", 0.7985, 0.2826, 0.1282], ["W", 0.2939, 0.947, 0.0574], ["Se", 0.9629, 0.6149, 0.984], ["Se", 0.962, 0.6148, 0.1286], ["W", 0.1292, 0.1148, 0.0561], ["Se", 0.7956, 0.7811, 0.9841], ["Se", 0.796, 0.7813, 0.1286], ["W", 0.2954, 0.4481, 0.0564], ["Se", 0.9621, 0.1137, 0.9837], ["Se", 0.9627, 0.1147, 0.1284], ["W", 0.4622, 0.7823, 0.057], ["Se", 0.1277, 0.4474, 0.9851], ["Se", 0.1284, 0.4475, 0.1286], ["W", 0.4622, 0.2833, 0.057], ["Se", 0.1297, 0.9479, 0.9841], ["Se", 0.127, 0.9481, 0.1288], ["W", 0.6294, 0.6147, 0.0565], ["Se", 0.2962, 0.282, 0.9841], ["Se", 0.2941, 0.2818, 0.1284], ["W", 0.7958, 0.9477, 0.0564], ["Se", 0.4629, 0.6159, 0.9848], ["Se", 0.4623, 0.6146, 0.1288], ["W", 0.6315, 0.1155, 0.0567], ["Se", 0.2959, 0.7833, 0.985], ["Se", 0.2949, 0.7807, 0.1295], ["W", 0.7957, 0.4478, 0.0563], ["Se", 0.4621, 0.1148, 0.9856], ["Se", 0.463, 0.1148, 0.1277], ["W", 0.9624, 0.7816, 0.0561], ["Se", 0.6287, 0.4479, 0.9844], ["Se", 0.6298, 0.4487, 0.1291], ["W", 0.962, 0.2805, 0.056], ["Se", 0.6289, 0.9481, 0.9845], ["Se", 0.6303, 0.9484, 0.1289], ["O", 0.9186, 0.0817, 0.7107], ["Ti", 0.1498, 0.0746, 0.5814], ["O", 0.2609, 0.8739, 0.371], ["Y", 0.4609, 0.8706, 0.3617], ["Ti", 0.1331, 0.5636, 0.8128], ["Ti", 0.7725, 0.55, 0.6145], ["O", 0.7486, 0.7038, 0.56], ["Ti", 0.2842, 0.4405, 0.519], ["Ti", 0.9356, 0.7911, 0.397], ["O", 0.3452, 0.4512, 0.3034], ["O", 0.0791, 0.1812, 0.7936], ["O", 0.9986, 0.8559, 0.8421], ["O", 0.458, 0.1577, 0.3263], ["O", 0.0375, 0.7738, 0.4597], ["O", 0.0851, 0.4136, 0.3657], ["O", 0.3595, 0.328, 0.5023], ["O", 0.8962, 0.6025, 0.5394], ["Y", 0.9177, 0.9699, 0.7938], ["O", 0.3358, 0.1051, 0.4182], ["O", 0.8724, 0.2205, 0.6162], ["O", 0.9301, 0.4765, 0.2891], ["O", 0.0137, 0.883, 0.585], ["O", 0.9102, 0.0143, 0.2959], ["Y", 0.6373, 0.0434, 0.5009], ["Ti", 0.2562, 0.0197, 0.3407], ["O", 0.0843, 0.3626, 0.6825], ["O", 0.8048, 0.102, 0.8008], ["O", 0.2177, 0.588, 0.7476], ["O", 0.2814, 0.6611, 0.3449], ["Ti", 0.4799, 0.1423, 0.2496], ["Ti", 0.5355, 0.2206, 0.4077], ["O", 0.5427, 0.2152, 0.6529], ["O", 0.4741, 0.5745, 0.5229], ["O", 0.7656, 0.8534, 0.648], ["O", 0.6709, 0.1977, 0.5702], ["Ti", 0.0554, 0.3198, 0.6004], ["Ti", 0.6478, 0.7051, 0.6988], ["O", 0.7001, 0.8456, 0.7597], ["O", 0.4152, 0.8522, 0.4569], ["Ti", 0.2734, 0.5012, 0.3621], ["O", 0.4228, 0.2631, 0.2366], ["Y", 0.0635, 0.5915, 0.3616], ["Ti", 0.8602, 0.0791, 0.3558], ["Ti", 0.5149, 0.2086, 0.564], ["O", 0.2293, 0.8182, 0.8126], ["O", 0.6958, 0.93, 0.3835], ["O", 0.2723, 0.9862, 0.2583], ["O", 0.7389, 0.9774, 0.5692], ["Ti", 0.6864, 0.5249, 0.3709], ["O", 0.7537, 0.7256, 0.3593], ["O", 0.7041, 0.5895, 0.6788], ["Y", 0.0258, 0.535, 0.6841], ["O", 0.7059, 0.3611, 0.3684], ["O", 0.606, 0.4284, 0.5723], ["O", 0.4977, 0.9682, 0.2704], ["O", 0.9882, 0.5964, 0.7888], ["O", 0.3791, 0.9182, 0.6597], ["O", 0.2592, 0.5946, 0.5075], ["O", 0.8178, 0.1946, 0.3246], ["O", 0.9447, 0.831, 0.7342], ["O", 0.2466, 0.6406, 0.6417], ["O", 0.19, 0.7686, 0.5502], ["O", 0.021, 0.5041, 0.4556], ["O", 0.264, 0.4172, 0.431], ["O", 0.4973, 0.9319, 0.7729], ["Ti", 0.916, 0.7735, 0.5227], ["O", 0.3594, 0.0779, 0.7446], ["O", 0.0351, 0.3822, 0.8107], ["O", 0.5668, 0.0841, 0.4117], ["O", 0.1706, 0.0294, 0.6622], ["O", 0.656, 0.5748, 0.4457], ["O", 0.2505, 0.4069, 0.5965], ["O", 0.6601, 0.2511, 0.2424], ["O", 0.6337, 0.8196, 0.4916], ["O", 0.4952, 0.3745, 0.3818], ["Ti", 0.4065, 0.3313, 0.3075], ["O", 0.8427, 0.2993, 0.7204], ["O", 0.618, 0.4984, 0.2935], ["Ti", 0.6693, 0.9892, 0.7526], ["Ti", 0.4335, 0.7167, 0.4863], ["Y", 0.2629, 0.9229, 0.4728], ["O", 0.5622, 0.291, 0.4828], ["Ti", 0.9558, 0.2502, 0.7542], ["Ti", 0.6702, 0.7704, 0.4187], ["Ti", 0.0442, 0.7763, 0.7892], ["O", 0.3396, 0.1792, 0.5935], ["O", 0.83, 0.2143, 0.4597], ["Ti", 0.3269, 0.7909, 0.6034], ["Ti", 0.0393, 0.845, 0.6689], ["O", 0.2561, 0.6197, 0.8732], ["Y", 0.3177, 0.4996, 0.6855], ["O", 0.4367, 0.0417, 0.5322], ["O", 0.1565, 0.0466, 0.5048], ["O", 0.6796, 0.0487, 0.677], ["O", 0.0314, 0.4734, 0.5828], ["O", 0.5254, 0.6712, 0.6413], ["Ti", 0.0551, 0.5893, 0.5258], ["Ti", 0.6444, 0.7895, 0.5787], ["O", 0.2459, 0.1882, 0.3353], ["Ti", 0.7165, 0.2299, 0.651], ["Ti", 0.5434, 0.4546, 0.5035], ["Ti", 0.8467, 0.0475, 0.6372], ["Ti", 0.3614, 0.1799, 0.678], ["Ti", 0.3456, 0.9194, 0.7375], ["O", 0.0854, 0.3112, 0.5127], ["O", 0.0022, 0.1624, 0.4061], ["Ti", 0.9985, 0.3189, 0.4444], ["O", 0.4931, 0.5984, 0.7498], ["O", 0.9562, 0.6686, 0.6445], ["O", 0.8851, 0.6166, 0.3751], ["O", 0.0303, 0.1346, 0.6003], ["O", 0.4766, 0.8077, 0.5637], ["Ti", 0.7822, 0.3266, 0.3025], ["Y", 0.2081, 0.1977, 0.432], ["O", 0.0677, 0.9357, 0.3594], ["O", 0.149, 0.8044, 0.7147], ["O", 0.4823, 0.6824, 0.4072], ["O", 0.8569, 0.8379, 0.4577], ["O", 0.3538, 0.3205, 0.6965], ["O", 0.8027, 0.4203, 0.6404], ["H", 0.6425, 0.5733, 0.2678], ["H", 0.2627, 0.8991, 0.2497], ["H", 0.5677, 0.9672, 0.2475], ["H", 0.9836, 0.9963, 0.3029], ["H", 0.1321, 0.2379, 0.825], ["H", 0.2699, 0.851, 0.85], ["H", 0.4868, 0.646, 0.7828], ["H", 0.2697, 0.5556, 0.8949]]}, "definitions": "The barrier for holes is the channel's valence edge less the insulator's, and that for electrons is the insulator's conduction edge less the channel's. By our own rule, the glass's valence edge passes over one filled level for every 20 anions, which in oxides usually puts it 0.2 to 0.7 eV under the highest, and with nitrogen can put it further. Its conduction edge passes over up to as many empty levels that are spread over fewer than ten atoms.", "run_times": ["r²SCAN and HSE06 on the channel in our DFT code, 2 runs (3 to 12 atoms): 24 to 45 s each on 16 vCPUs (AMD EPYC, Intel Xeon).", "melt, quench and vibrations of the glass with PET-MAD, 6 runs (116 atoms): 1,840 to 1,941 s each on 4 vCPUs (AMD EPYC).", "r²SCAN relaxation of the glass in our DFT code, 6 runs (116 atoms): 172 to 366 s each on 16 vCPUs (AMD EPYC).", "levels of the glass in our DFT code, once with HSE06 and twice with dielectric-dependent PBE0, 6 runs (116 atoms): 298 to 775 s each on 16 vCPUs (AMD EPYC, Intel Xeon).", "melt and quench of the film with PET-MAD, 16 runs (128 atoms): 1,199 to 2,497 s each on 4 vCPUs (AMD EPYC, Intel Xeon).", "relaxation of the sheet on the film with PET-MAD and D3, 16 runs (164 atoms): 363 to 885 s each on 4 vCPUs (AMD EPYC, Intel Xeon).", "r²SCAN+rVV10 relaxation of the stack in our DFT code, 16 runs (164 atoms): 93 to 292 s each on 16 vCPUs (AMD EPYC, Intel Xeon)."]}